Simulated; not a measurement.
{"formula": "TlNbV2O8", "space_group": "Pnma", "property": "elastic stiffness", "method": {"name": "r²SCAN, from the stresses under strains of about 1% with the atoms relaxed, at 0 K", "program": "dft", "known_error": "In our tests of r²SCAN on semiconductors and insulators without moments, the bulk modulus was typically 6% from the measured one (167 crystals), and the shear modulus 4%, mostly too high (57)."}, "notes": ["The constants are the independent ones, in Voigt's notation, with x along a and y in the plane of a and b.", "The first three moduli are a polycrystal's, as Hill's means of Reuss's and Voigt's bounds, and they give the sound speeds and the Debye temperature. The hydrostatic bulk modulus is a single crystal's, in the limit of zero pressure. The minimum conductivity is Cahill's estimate of what vibrations alone would carry in the same solid fully disordered, at high temperature, and isn't the crystal's.", "An elastically stable crystal can still have unstable vibrations.", "The values leave out spin–orbit coupling.", "The remaining notes are on the crystal's structure and ground state.", "In our tests on thirteen oxides of pentavalent V, the gap in r²SCAN was from 13% narrower than the measured one to 30% wider, and more often wider."], "caution": "Some of these results are doubtful; see the notes after them.", "values": {"bulk_modulus_GPa": 27.9, "shear_modulus_GPa": 16.6, "young_modulus_GPa": 41.6, "poisson_ratio": 0.25, "elastically_stable": true, "elastic_constants_GPa": {"C11": 32.1, "C12": 9.0, "C13": 7.5, "C22": 129, "C23": 26.2, "C33": 51.3, "C44": 8.1, "C55": 25.4, "C66": 9.0}, "density_g_per_cm3": 4.64, "hydrostatic_bulk_modulus_GPa": 22.7, "bulk_modulus_bounds_GPa": [22.7, 33.1], "shear_modulus_bounds_GPa": [13.5, 19.8], "universal_anisotropy_index": 2.8, "bulk_over_shear_modulus": 1.68, "young_moduli_along_x_y_z_GPa": [30.8, 115, 44.9], "linear_compressibilities_along_x_y_z_per_TPa": [27.0, 3.03, 14.0], "longitudinal_sound_speed_km_per_s": 3.28, "transverse_sound_speed_km_per_s": 1.89, "mean_sound_speed_km_per_s": 2.1, "debye_temperature_K": 250, "minimum_lattice_thermal_conductivity_W_per_m_K": 0.63}, "structure": {"cell": {"a": 14.989, "b": 5.604, "c": 8.98}, "sites": [["Tl", "4c", 0.0971, 0.25, 0.0611], ["Nb", "4c", 0.1593, 0.25, 0.5038], ["V", "4c", 0.339, 0.25, 0.2537], ["V", "4c", 0.4386, 0.25, 0.8153], ["O", "4c", 0.0356, 0.25, 0.5822], ["O", "4c", 0.2805, 0.25, 0.4227], ["O", "4c", 0.445, 0.25, 0.2865], ["O", "4c", 0.4597, 0.25, 0.6367], ["O", "8d", 0.1237, 0.0043, 0.357], ["O", "8d", 0.1893, 0.0013, 0.6505]], "relaxed_in": "r²SCAN", "starting_structure": "a calculated one from the Materials Project"}, "ground_state": {"method": "r²SCAN", "program": "dft", "energy_above_hull_meV_per_atom": 0, "magnetic_order": "none"}, "notes_on_the_results": {"notes": ["The crystal is so anisotropic that its polycrystal's moduli are only a rough guide."]}, "run_times": {"this_property": ["r²SCAN relaxation in a fixed cell for the elastic constants, 7 runs (48 atoms, 30 k-points): from 26 s (1 step) to 2.1 min (8 steps) on 16 vCPUs, summing to 8.1 min."]}}